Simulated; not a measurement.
{"material": "amorphous SiO₂/largely crystalline HfO₂ with an oxide layer of 75% Y and 25% Sr", "family": "dipole layers between amorphous silica and largely crystalline hafnia", "design": {"dopant": "Sr", "codopant": "Y", "share": 75}, "added_cations_1e14_per_cm2": {"Sr": 1.81, "Y": 5.44}, "method": "Learned potentials made this structure. NEP89 quenched the two films, and PET-MAD relaxed them, and then, with every mass set to 25 u, melted the middle of the stack at 5000 K, held it at 3200 K for 4.5 ps, cooled it to 1400 K in 9 ps and then to 100 K, and relaxed it. r²SCAN at 500 eV (PAW, Γ point, dipole correction) then relaxed it for up to 12 steps, towards 0.12 eV/Å. Atoms tagged 0 stayed where the potentials put them, and those tagged 2 moved as one body. The undoped stacks' and crystalline oxides' values were calculated beforehand in the DFT code, with the same PAW files. A threshold shift is the vacuum step of a blank, which is the same stack with a layer of HfO₂, less this stack's.", "check_against_measurements": "This method missed its check: for six elements, differences between mean shifts were 0.32 V off, where 0.25 was allowed and predicting no change gives 0.44. That supports a large change's direction, and not its size. The other quantities are unchecked. Measured with Sr alone, in other stacks: the most negative of five caps of unknown dose (Kirsch et al., Applied Physics Letters, 2008), whose shifts were 0.25 to 0.6 V in size (Sivasubramani et al., VLSI Symposium 2007). Measured with Y alone, in other stacks: −0.14 V for 0.1 nm of its oxide, and −0.22 V for 0.7 nm (Zheng et al., IEEE Transactions on Electron Devices, 2022).", "limits": "There is no silicon channel, gate metal or fixed charge, and the layer was put at the interface by hand. The potentials have no explicit long-range electrostatics. PET-MAD's energies favour large dipoles more than r²SCAN's do, so it probably exaggerates differences between layers. The slab's free faces can set its gap. The melt's height is fixed by an assumed volume for each oxide, which the added thickness mostly repeats.", "note": "This is one small glass. Its step scatters from glass to glass by 0.6 to 1.2 V, depending on the layer, so only the mean of many is a prediction. A state's shares are as the DFT code divides it among the atoms, and another division would give other shares.", "zero_of_the_shifts": "The blank only adds HfO₂ to HfO₂, which should shift nothing, yet its vacuum step lies 0.26 ± 0.05 V from that of the stack with no layer, for an unknown cause. So the zero of these shifts is unsure by about that much, and those from the blank were mostly more negative than the measured ones.", "threshold_shift_of_all_cells_V": {"mean": -0.587, "standard_error": 0.08, "cells": 128, "mean_from_the_stack_with_no_layer": -0.322}, "r2SCAN": {"vacuum_step_hafnia_less_silica_eV": -1.071, "slab_gap_eV": 4.043, "highest_filled_state_shares": {"O": 0.95, "Si": 0.01, "Hf": 0.03, "Y": 0.01, "Sr": 0.0}, "lowest_empty_state_shares": {"O": 0.54, "Si": 0.42, "Hf": 0.0, "Y": 0.03, "Sr": 0.01}, "threshold_shift_V": -0.787, "largest_force_left_eV_per_angstrom": 0.82, "dopants": {"Sr": {"effective_coordination_number": 4.84, "oxygen_bond_angstrom": 2.519, "share_of_its_oxygens_on_Si": 0.8, "share_of_its_oxygens_on_Hf": 0.2}, "Y": {"effective_coordination_number": 5.18, "oxygen_bond_angstrom": 2.256, "share_of_its_oxygens_on_Si": 0.54, "share_of_its_oxygens_on_Hf": 0.61}}, "Si_O_Si_bridges": 39, "oxygens_on_one_Si": 17, "O_O_bonds": 0}, "structure_from_the_learned_potentials": {"cell_angstrom": [10.5, 10.5, 29.0], "elements": "O O Si O Si O O O O O Si Si O O O O O O O Si O O Si O O O O O Si O O O O Si O Si O Si O O Si O O O Si O O O Si O Si Si Si Si Si O O O O O O O O O Si Si Si Si O Si O Si Hf O O O Hf Hf O O O O O O Hf Hf O O O O O O O O O O O O O O O Hf Hf O O Hf Hf O O Hf Hf O O O Hf O O Hf Hf Hf O Hf O O O O O Hf O O Hf Hf O Hf O O O O Hf Hf O O Hf Hf O O Y O O O O O Y Sr Sr Y Y Y O Y O O O", "tags": "0001001101111000001110110011010100000101011001001011111111001111100000001122122121212221211112212222221121111222212211221121211222112111121211121111111111111111111", "positions_angstrom": [[3.497, 2.172, 6.153], [4.709, 10.22, 8.48], [0.591, 2.062, 8.515], [7.41, 2.595, 9.17], [2.102, 1.363, 6.163], [1.678, 7.81, 5.055], [1.029, 1.948, 10.038], [4.252, 4.628, 12.758], [9.574, 1.588, 8.171], [8.244, 0.449, 10.41], [6.927, 4.058, 9.634], [9.372, 5.039, 11.333], [5.712, 4.112, 10.701], [1.025, 2.388, 5.498], [9.637, 4.157, 6.246], [4.038, 8.484, 5.707], [7.383, 0.137, 8.122], [5.687, 0.768, 6.313], [5.102, 8.529, 10.358], [2.693, 4.334, 13.126], [10.182, 6.223, 10.435], [10.448, 8.305, 8.788], [4.536, 1.026, 9.39], [8.09, 4.841, 10.414], [1.365, 6.654, 7.436], [8.922, 6.267, 7.866], [8.128, 7.78, 9.958], [2.399, 7.917, 9.711], [2.509, 8.99, 5.813], [9.865, 9.318, 12.422], [2.26, 10.498, 5.288], [4.293, 1.081, 10.89], [4.19, 7.248, 8.084], [8.236, 1.189, 8.99], [9.948, 6.637, 5.52], [6.011, 10.142, 7.454], [7.526, 5.428, 5.826], [4.041, 7.527, 9.716], [5.747, 3.474, 6.228], [6.538, 10.057, 13.144], [4.978, 2.168, 6.767], [7.968, 9.842, 15.464], [1.627, 8.68, 16.129], [4.911, 2.234, 8.41], [9.001, 5.64, 6.374], [6.129, 6.367, 12.339], [5.216, 6.1, 6.188], [1.629, 1.094, 7.711], [0.798, 2.569, 11.503], [0.963, 3.523, 7.875], [5.129, 5.4, 11.571], [9.345, 7.134, 9.206], [7.449, 0.286, 14.262], [6.626, 2.825, 15.858], [1.936, 9.652, 14.822], [4.081, 6.12, 10.541], [1.874, 5.719, 13.422], [2.091, 3.45, 11.896], [6.573, 4.87, 8.281], [2.074, 9.091, 7.366], [8.78, 0.987, 13.593], [7.315, 4.164, 15.246], [0.619, 1.308, 12.493], [2.687, 10.34, 18.295], [10.13, 0.212, 13.184], [6.244, 4.941, 6.674], [4.938, 7.596, 6.716], [1.471, 7.997, 8.361], [6.199, 8.6, 6.988], [1.042, 6.544, 5.836], [1.518, 5.007, 5.553], [0.704, 3.779, 6.272], [9.85, 8.948, 19.803], [8.172, 10.391, 20.25], [6.34, 6.533, 22.13], [9.84, 4.01, 21.94], [6.361, 3.883, 19.867], [8.09, 5.418, 22.422], [8.086, 9.297, 23.876], [9.944, 7.61, 18.127], [6.34, 4.009, 21.938], [4.609, 5.161, 20.324], [2.84, 6.532, 22.131], [7.956, 2.609, 19.829], [4.589, 5.419, 22.422], [1.088, 0.17, 22.408], [8.093, 6.858, 23.942], [8.085, 5.152, 20.261], [9.839, 1.29, 22.122], [7.467, 2.258, 17.101], [1.122, 5.581, 16.444], [10.044, 3.568, 11.422], [1.152, 2.584, 20.137], [4.587, 9.298, 23.88], [4.59, 6.857, 23.945], [4.573, 10.376, 20.195], [6.337, 9.261, 21.926], [4.588, 4.044, 23.891], [9.84, 6.535, 22.12], [4.587, 1.602, 23.936], [9.84, 9.264, 21.924], [6.34, 8.008, 23.512], [4.595, 6.476, 18.705], [4.719, 2.685, 19.601], [2.84, 9.259, 21.926], [8.01, 6.436, 18.399], [9.804, 3.751, 19.768], [1.027, 10.379, 20.282], [2.972, 5.03, 18.372], [1.088, 5.418, 22.421], [9.84, 8.006, 23.507], [1.09, 4.044, 23.893], [1.089, 1.602, 23.939], [10.404, 7.183, 14.686], [2.84, 8.007, 23.513], [2.839, 1.285, 22.12], [3.1, 0.201, 14.916], [2.886, 3.667, 19.831], [9.84, 2.751, 23.52], [6.339, 2.751, 23.518], [2.584, 2.442, 18.007], [1.098, 1.149, 18.694], [8.088, 4.044, 23.894], [1.059, 5.107, 20.177], [2.838, 4.008, 21.937], [6.202, 7.658, 18.2], [0.4, 10.293, 14.614], [4.588, 0.169, 22.406], [1.085, 6.857, 23.942], [6.339, 1.285, 22.124], [8.236, 1.085, 18.487], [1.088, 6.34, 18.542], [8.089, 1.602, 23.94], [2.835, 8.991, 19.799], [9.696, 5.079, 18.255], [6.301, 5.129, 18.292], [2.853, 7.496, 18.305], [1.088, 9.297, 23.878], [2.079, 6.874, 15.211], [8.089, 0.172, 22.407], [6.459, 0.002, 18.288], [8.087, 7.882, 19.867], [6.315, 9.096, 19.762], [2.839, 2.751, 23.516], [9.35, 5.65, 12.829], [4.59, 7.87, 20.136], [4.506, 1.068, 18.128], [3.836, 6.063, 15.745], [2.13, 8.439, 13.694], [9.967, 2.296, 18.288], [8.214, 6.708, 16.331], [6.523, 1.592, 14.734], [0.369, 7.408, 12.524], [4.378, 1.369, 13.343], [6.076, 6.287, 14.715], [9.451, 5.313, 15.312], [7.064, 9.176, 11.13], [9.665, 8.715, 16.148], [2.706, 3.357, 14.398], [3.154, 3.965, 16.395], [1.07, 7.838, 20.034], [5.063, 2.895, 16.395], [9.879, 10.254, 18.141]]}, "structure_after_r2SCAN": {"cell_angstrom": [10.5, 10.5, 29.0], "elements": "O O Si O Si O O O O O Si Si O O O O O O O Si O O Si O O O O O Si O O O O Si O Si O Si O O Si O O O Si O O O Si O Si Si Si Si Si O O O O O O O O O Si Si Si Si O Si O Si Hf O O O Hf Hf O O O O O O Hf Hf O O O O O O O O O O O O O O O Hf Hf O O Hf Hf O O Hf Hf O O O Hf O O Hf Hf Hf O Hf O O O O O Hf O O Hf Hf O Hf O O O O Hf Hf O O Hf Hf O O Y O O O O O Y Sr Sr Y Y Y O Y O O O", "tags": "0001001101111000001110110011010100000101011001001011111111001111100000001122122121212221211112212222221121111222212211221121211222112111121211121111111111111111111", "positions_angstrom": [[3.497, 2.172, 6.153], [4.709, 10.22, 8.48], [0.591, 2.062, 8.515], [7.438, 2.6, 9.151], [2.102, 1.363, 6.163], [1.678, 7.81, 5.055], [1.109, 1.923, 9.998], [4.301, 4.582, 12.653], [9.574, 1.588, 8.171], [8.231, 0.449, 10.409], [6.961, 4.053, 9.605], [9.417, 5.065, 11.216], [5.74, 4.066, 10.654], [1.025, 2.388, 5.498], [9.637, 4.157, 6.246], [4.038, 8.484, 5.707], [7.383, 0.137, 8.122], [5.687, 0.768, 6.313], [5.065, 8.526, 10.362], [2.685, 4.512, 12.817], [10.242, 6.21, 10.311], [10.448, 8.305, 8.788], [4.538, 1.03, 9.392], [8.091, 4.898, 10.362], [1.365, 6.654, 7.436], [8.922, 6.267, 7.866], [8.166, 7.785, 9.976], [2.386, 7.903, 9.725], [2.509, 8.99, 5.813], [10.314, 9.484, 12.28], [2.26, 10.498, 5.288], [4.38, 1.104, 10.909], [4.19, 7.248, 8.084], [8.236, 1.189, 8.99], [9.948, 6.637, 5.52], [6.011, 10.142, 7.454], [7.526, 5.428, 5.826], [4.029, 7.518, 9.706], [5.747, 3.474, 6.228], [6.972, 9.816, 13.201], [4.978, 2.168, 6.767], [8.203, 10.387, 15.586], [1.517, 8.792, 15.946], [4.911, 2.234, 8.41], [9.001, 5.64, 6.374], [6.179, 6.35, 12.218], [5.216, 6.1, 6.188], [1.629, 1.094, 7.711], [0.884, 2.742, 11.347], [0.963, 3.523, 7.875], [5.178, 5.377, 11.477], [9.354, 7.138, 9.177], [7.68, 0.409, 14.139], [6.502, 2.885, 15.507], [2.096, 9.776, 14.766], [4.093, 6.089, 10.487], [2.107, 5.961, 13.209], [2.058, 3.838, 11.477], [6.573, 4.87, 8.281], [2.074, 9.091, 7.366], [8.997, 1.057, 13.405], [7.498, 4.085, 15.07], [0.854, 1.567, 12.426], [2.575, 10.143, 17.792], [10.415, 0.388, 13.04], [6.244, 4.941, 6.674], [4.938, 7.596, 6.716], [1.471, 7.997, 8.361], [6.199, 8.6, 6.988], [1.042, 6.544, 5.836], [1.518, 5.007, 5.553], [0.704, 3.779, 6.272], [9.72, 8.659, 19.219], [8.007, 10.084, 19.547], [6.183, 6.18, 21.474], [9.683, 3.657, 21.284], [6.234, 3.487, 19.11], [7.933, 5.065, 21.766], [7.929, 8.944, 23.22], [9.844, 7.343, 17.589], [6.183, 3.656, 21.282], [4.507, 4.804, 19.645], [2.682, 6.179, 21.476], [7.869, 2.252, 19.269], [4.432, 5.066, 21.766], [0.931, -0.183, 21.752], [7.936, 6.505, 23.286], [7.933, 4.821, 19.564], [9.682, 0.936, 21.466], [6.702, 2.233, 17.025], [1.11, 5.43, 15.937], [10.023, 3.565, 11.228], [0.957, 2.267, 19.487], [4.43, 8.945, 23.224], [4.433, 6.504, 23.289], [4.436, 10.032, 19.589], [6.18, 8.908, 21.271], [4.431, 3.691, 23.235], [9.683, 6.182, 21.464], [4.43, 1.249, 23.281], [9.683, 8.911, 21.269], [6.183, 7.654, 22.857], [4.43, 6.146, 17.969], [4.546, 2.348, 18.894], [2.682, 8.906, 21.27], [7.853, 6.185, 17.815], [9.61, 3.422, 19.097], [0.868, 10.068, 19.656], [2.73, 4.779, 17.91], [0.931, 5.065, 21.765], [9.683, 7.653, 22.851], [0.933, 3.691, 23.237], [0.932, 1.248, 23.283], [10.582, 7.273, 14.401], [2.682, 7.654, 22.857], [2.682, 0.932, 21.465], [3.361, 0.224, 15.031], [2.76, 3.304, 19.234], [9.682, 2.398, 22.864], [6.182, 2.398, 22.862], [2.402, 2.205, 17.35], [0.918, 0.872, 18.058], [7.931, 3.691, 23.239], [0.818, 4.77, 19.608], [2.681, 3.655, 21.281], [6.062, 7.368, 17.515], [0.675, 10.588, 14.48], [4.431, -0.184, 21.75], [0.928, 6.504, 23.286], [6.182, 0.932, 21.468], [8.025, 0.736, 17.783], [0.919, 6.043, 18.067], [7.932, 1.249, 23.285], [2.692, 8.703, 19.174], [9.558, 4.813, 17.549], [6.156, 4.871, 17.617], [2.621, 7.241, 17.595], [0.931, 8.944, 23.223], [2.147, 7.0, 15.149], [7.932, -0.181, 21.751], [6.241, -0.346, 17.642], [7.922, 7.578, 19.258], [6.119, 8.78, 19.111], [2.682, 2.398, 22.86], [9.494, 5.645, 12.705], [4.406, 7.54, 19.405], [4.348, 0.773, 17.339], [3.867, 5.996, 15.694], [2.415, 8.587, 13.668], [9.743, 2.004, 17.566], [8.181, 6.755, 15.772], [6.634, 1.655, 14.384], [0.618, 7.504, 12.31], [4.345, 1.709, 13.291], [6.052, 6.152, 14.587], [9.499, 5.29, 14.929], [7.038, 9.17, 11.093], [9.653, 8.682, 15.789], [2.424, 3.383, 13.92], [2.871, 3.845, 15.933], [0.954, 7.52, 19.499], [4.86, 3.064, 15.414], [9.795, 9.969, 17.615]]}, "run_times": ["melt and quench of 2 cells with the learned potential PET-MAD, 64 runs (163 atoms): 2,223 to 6,086 s each on 4 vCPUs (AMD EPYC, Intel Xeon).", "r²SCAN relaxation, 128 runs (163 atoms): 107 to 1,267 s each on 16 vCPUs (AMD EPYC, Intel Xeon).", "HSE06 single point, 4 runs (163 atoms): 440 to 743 s each on 16 vCPUs (AMD EPYC)."]}